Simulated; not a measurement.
{"fragment": "CH3CCH", "formula": "C3H4", "face": "TiN(100)", "about": "Part of a network of reactions for the thermal atomic layer deposition of TiN on itself. The slab was cut from the crystal at rev-vdW-DF2's lattice (a = 4.230 Å), and is 6.4 Å thick, with its lowest 50% of atoms held and N and Ti outermost. In rev-vdW-DF2 it had the lowest surface energy of 6 endings with the film's own formula, of 6 low-index faces that aren't polar, each in its smallest cell. In rev-vdW-DF2's tests of this slab with Cl, CO and an adatom, a finer k-mesh than the energies' moved an energy of adsorption by up to 0.03 eV (1.4%), a wider cell (where the site was the same) by 0.010 eV (0.5%), and more held layers by 0.12 eV (6.2%), where the percentages are of those energies' mean size. Its low work function can bring the program's warning of density in the vacuum, but 7.5 Å more vacuum moved the energies of NH₃, NH₂ and Br by under 0.001 eV (0.1% of their binding). Vibrations are taken on a rigid slab, so by the reduced mass the stretch of a bond to one of its N, other than H's, can be a quarter or more too low.", "method": "Plane-wave PAW DFT. rev-vdW-DF2 made the structures and vibrations, from starts that learned potentials proposed, and r²SCAN+rVV10, optB88-vdW and RPBE are single points on those structures. optB88-vdW is close kin to rev-vdW-DF2, so their agreement shows little, and RPBE has no dispersion, so it binds large fragments too weakly. A star marks what is adsorbed. Each fragment is alone in its cell on a clean face, where a film that grows is crowded and rough. Energies are electronic, with no zero-point energy unless they say so. The slab is Ti48N48, with its lowest 48 atoms held, in a cell of 1.07 nm² by 25 Å, with a dipole correction. Its k-mesh is 2×2 shifted for structures and 3×3 for energies, which are extrapolated from a Gaussian smearing of 0.2 eV. Each energy had a search for lower electronic states. rev-vdW-DF2's also tested for a magnet, and the other methods have spin only where it found one. Free molecules and solids were relaxed in rev-vdW-DF2 too, in cells and meshes of their own, and each method has one cutoff for them and the slab. Atoms count as bonded within 1.22 times the sum of their covalent radii plus 0.1 Å, and hollows of different stacking aren't told apart. Wavenumbers are with the slab held still, so by the reduced mass the stretch of a bond to one of its atoms is too low, by up to about half where that atom is much the lighter.", "search": "The learned potential PET-MAD relaxed 112 starts, which were made by docking it at random sites. It then tried 64 changes to the lowest. Another learned potential relaxed 144 more starts. DFT relaxed 5 of the proposed structures.", "known_errors": ["Against 9 binding energies of H, O and small molecules on Ru, Rh and Ir, derived from measurements, the mean absolute error was 0.33 eV (29% of the mean size) in rev-vdW-DF2, 0.49 (43%) in r²SCAN+rVV10, 0.33 (29%) in optB88-vdW and 0.29 (25%) in RPBE. In rev-vdW-DF2, all of them were too strong. RPBE's error is mostly that of NH₃ and two alkanes, which it binds too weakly or not at all. In rev-vdW-DF2, 7 differences between them of over 0.2 eV (0.61 on average) were 25% off, and 100% had the right sign. So rev-vdW-DF2 missed our pass mark (0.2 eV and 25%, with differences under 50% off and 85% right in sign). Trends between faces are barely tested. No measured case had a halogen, a precursor or a large ligand, or was on Mo or a compound.", "A random 75 early fragments were searched again, about three times as hard and from another seed. In rev-vdW-DF2 that found a state over 0.1 eV lower (3% of a mean formation energy) in 6 of them, by at most 0.8 eV. The larger ones among them had had about 50 to 65 starts on PET-MAD, where later ones have 112."], "adsorption_energy_eV": {"reaction": "CH3CCH(g) → CH3CCH*", "rev-vdW-DF2": -0.63, "r²SCAN+rVV10": -0.77, "optB88-vdW": -0.61, "RPBE": 0.21, "range": "0.98 eV, 177% of their mean size (0.16 eV without RPBE)", "signs": "differ, but only by RPBE's"}, "formation_energy_eV": {"reaction": "3 CH4(g) → CH3CCH* + 4 H2(g)", "rev-vdW-DF2": 4.21, "r²SCAN+rVV10": 4.54, "optB88-vdW": 4.16, "RPBE": 5.17, "range": "1.01 eV, 22% of their mean size (0.38 eV without RPBE)", "signs": "agree"}, "desorption": {"about": "Whole, by detailed balance with an ideal gas, assuming that every collision sticks with no barrier, on 15 sites a nm². It may react sooner. The adsorbate's atoms vibrate harmonically on a rigid slab, with imaginary modes and those under 50 cm⁻¹ raised to that, which understates the entropy of what is loosely bound.", "°C": [200, 300, 400], "rev-vdW-DF2_zero_point_change_on_adsorbing_eV": 0.06, "free_energy_of_adsorption_at_10_Pa_eV": {"rev-vdW-DF2": [0.67, 0.93, 1.19], "r²SCAN+rVV10": [0.53, 0.79, 1.05], "optB88-vdW": [0.68, 0.94, 1.2]}, "log10_rate_constant_per_s": {"rev-vdW-DF2": [11.2, 12.2, 12.9], "r²SCAN+rVV10": [9.7, 11.0, 11.9], "optB88-vdW": [11.4, 12.4, 13.0], "range": [1.7, 1.4, 1.1]}, "unbound_at_this_structure_or_too_weakly_bound_for_a_rate_in": ["RPBE"]}, "in_rev-vdW-DF2": {"bonded": "C to 1 N and 2 Ti; C to 1 Ti", "bonds_to_the_slab_Å": {"C1–N(s)": [1.44], "C1–Ti(s)": [2.55, 2.65], "C3–Ti(s)": [2.18]}, "own_bonds_Å": {"C1–H2": 1.12, "C1–C3": 1.36, "C3–C4": 1.49, "C4–H5": 1.1, "C4–H6": 1.1, "C4–H7": 1.11}, "bader_charge_e": -0.25, "bader_charges_e": {"C1": 0.07, "H2": -0.03, "C3": -0.31, "C4": 0.03, "H5": 0.01, "H6": 0.0, "H7": -0.02}, "work_function_eV": {"clean": 3.17, "with_it": 3.24}, "d_band_centre_of_the_bonded_atoms_when_clean_eV": 0.79, "largest_move_of_a_slab_atom_Å": 0.21, "wavenumbers_cm-1": "54 127 165 250 306 318 390 745 781 953 982 1095 1249 1341 1412 1415 1480 2763 2882 2946 2952", "poses_and_their_eV_above_it_on_the_structures_mesh": [["C to 1 N and 2 Ti; C to 1 Ti", 0.0], ["no bond to the slab", 0.09]], "structure_Å": "C1 0.00 0.00 1.45; H2 0.90 0.23 2.07; C3 -1.25 -0.20 1.94; C4 -1.60 -0.05 3.38; H5 -2.01 -1.00 3.78; H6 -2.40 0.69 3.51; H7 -0.74 0.25 4.02; Ti(s) -2.12 -0.62 -0.01; Ti(s) -0.33 1.98 -0.12; N(s) 0.20 -0.16 0.03"}, "run_times": ["a search for a fragment's poses with the learned potential PET-MAD (103 atoms): 463 s on 16 vCPUs (Intel Xeon).", "relaxations with a learned potential, and not DFT (103 atoms): 18 s on one shared H100.", "rev-vdW-DF2 relaxation of a slab, 6 runs (96 to 103 atoms): 72 to 461 s each on 16 vCPUs (AMD EPYC, Intel Xeon).", "rev-vdW-DF2 single point on a slab, with a search for lower electronic states, 4 runs (96 to 103 atoms): 53 to 589 s each on 16 vCPUs (AMD EPYC, Intel Xeon).", "r²SCAN+rVV10 single point on a slab, with a search for lower electronic states, 2 runs (96 to 103 atoms): 141 to 440 s each on 16 vCPUs (AMD EPYC, Intel Xeon).", "optB88-vdW single point on a slab, with a search for lower electronic states, 2 runs (96 to 103 atoms): 53 to 70 s each on 16 vCPUs (AMD EPYC).", "RPBE single point on a slab, with a search for lower electronic states, 2 runs (96 to 103 atoms): 125 to 134 s each on 16 vCPUs (AMD EPYC, Intel Xeon).", "rev-vdW-DF2 force constants of an adsorbate by finite differences in the DFT code, 2 runs (103 atoms): 371 to 1,272 s each on 16 vCPUs (AMD EPYC, Intel Xeon)."]}